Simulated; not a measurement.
{"formula": "MgZn7O8", "space_group": "Cm", "property": "point defect", "of": {"defect": "Li on Mg's site"}, "method": {"name": "DD-RSH-CAM supercell at one k-point, with the atoms held where r²SCAN left them after a search in PBEsol, and corrected for its size", "program": "VASP 6.6.1, with our DFT code for the band gap and the permittivities, and pydefect 0.10.1 for the correction", "known_error": "Four deep acceptors' levels were 0.4 to 1.2 eV deeper than measured."}, "notes": ["Charges from +1 to −1 were calculated, in a supercell of 64 atoms whose images lie 10.0 Å apart. There, at one mean-value k-point, away from Γ, VASP relaxed eight defect structures with PBEsol, and then, with r²SCAN, the best at each charge that the defect held. A relaxation stops, often at its first step in the second functional, once it is predicted to gain under 4 meV more in the first or 8 meV in the second, and that gain is counted. One that runs out of steps may have up to 50 meV left. The size correction (after Kumagai and Oba) uses a static permittivity of 8.2 to 9.1 by axis.", "This Li has no valence electron left to give once the defect's charge is −1, so at +1 the further holes are on the host's atoms, some of which may have formed a new bond. Only the nearest neighbours are listed, so longer bonds may be left out.", "In our tests on nine oxides of Zn, Cd or main-group metals, DD-RSH-CAM's gap was always wider than the measured one, by 0.7 eV on average. So this gap may be too wide, and levels may lie nearer one edge or both than is given.", "The remaining notes are on the crystal's structure and ground state.", "The gap of an oxide of Zn, Cd, In or tetravalent Sn in r²SCAN is often half the real one."], "caution": "Some of these results are doubtful; see the notes after them.", "values": {"host_band_gap_eV": 4.37, "stable_charges": [1, 0, -1], "further_charges_may_be_stable": true, "transition_levels": [{"charges": "+1/0", "above_valence_band_eV": 0.95, "below_conduction_band_eV": 3.42}, {"charges": "0/-1", "above_valence_band_eV": 1.54, "below_conduction_band_eV": 2.83}]}, "structure": {"cell": {"a": 10.398, "b": 6.478, "c": 7.649, "beta": 132.82}, "sites": [["Mg", "2a", 0, 0, 0], ["Zn", "2a", 0.0854, 0, 0.6678], ["Zn", "2a", 0.5023, 0, 0.0019], ["Zn", "2a", 0.5832, 0, 0.6656], ["Zn", "4b", 0.2499, 0.2514, 0.4994], ["Zn", "4b", 0.3349, 0.2482, 0.167], ["O", "2a", 0.1894, 0, 0.9999], ["O", "2a", 0.2754, 0, 0.6672], ["O", "2a", 0.6926, 0, 0.0006], ["O", "2a", 0.775, 0, 0.6682], ["O", "4b", 0.0245, 0.2493, 0.166], ["O", "4b", 0.441, 0.2505, 0.5001]], "relaxed_in": "r²SCAN", "starting_structure": "an ordered model of a disordered alloy, made by putting other elements into a structure from the Materials Project or the Crystallography Open Database and relaxing it with the learned potential PET-OMat"}, "ground_state": {"method": "r²SCAN", "program": "our DFT code", "energy_above_hull_meV_per_atom": 12, "magnetic_order": "none"}, "notes_on_the_results": {"notes": ["VASP then ran DD-RSH-CAM on three of the defect's structures and on the perfect cell, with the atoms held. Those are the states that were stable in r²SCAN or might become so, and the hybrid hasn't tested any other charge. The valence-band top is the perfect cell's highest level, moved by r²SCAN's step from its k-point to the true top, and the gap of 4.4 eV is DD-RSH-CAM's by our DFT code. DD-RSH-CAM's share of exact exchange falls from 100% at short range to 25% at long range, which is the inverse of the crystal's electronic permittivity, and is half way between at 0.3 Å.", "As the Fermi level rises through the gap, the defect's charge goes from +1 to 0, then −1. (+1/0) lies 0.95 eV above the valence-band top and 3.42 eV below the conduction-band bottom. (0/−1) lies 1.54 eV above the valence-band top and 2.83 eV below the conduction-band bottom.", "Counting from the valence-band top, the study from r²SCAN's energies, in HSE06's gap of 2.8 eV, has (0/−1) at 0.57 eV. That puts (0/−1) 2.25 eV below HSE06's conduction-band bottom. That study's energy at a charge of 0 isn't plain r²SCAN's, whose self-interaction tends to spread a carrier. The trapped hole's energy is taken from its orbital, as calculated in the same structure without that carrier.", "At a charge of −1, it has 4 O at 1.96 Å, where Mg had 4 O at 1.96 Å. At a charge of 0, with one unpaired electron and 83% of the atoms' spin on one O, it has 3 O at 1.89 Å, where Mg had 4 O at 1.96 Å. At a charge of +1, it has 4 O at 1.85 to 1.91 Å, where Mg had 4 O at 1.96 Å, and lies 0.3 Å off the site, and 2 O atoms have moved 0.9 Å off their sites.", "At a charge of +1, DD-RSH-CAM leaves a force of 1.2 eV/Å, net of any in the perfect cell, on an atom, so that state might gain up to some tenths of an eV by relaxing. With self-interaction taken out, the study in r²SCAN traps a hole 0.57 eV from the valence-band top, at a charge of 0. Methods can differ by half an eV or more on such a carrier, even on one structure.", "No starting structure put a second hole into the first one's distortion, so a state with two may lie lower than any here, which would deepen its level or add one."]}, "run_times": {"this_property": ["Our DFT code, r²SCAN DFPT permittivity and Born charges with their ground state (16 atoms, 96 k-points, 336-point k-mesh for the density and further k-points of its own for the field's response): 5.1 min on 4 vCPUs (AMD EPYC).", "Our DFT code, RPA@r²SCAN dielectric matrix at one q-point with its ground state (16 atoms, 3 k-points, 788 empty bands, 150 eV screening cutoff): 14 s on 16 vCPUs (AMD EPYC).", "Our DFT code, DD-RSH-CAM single point (16 atoms, 45 k-points): 69 s on 16 vCPUs (AMD EPYC).", "Our DFT code, r²SCAN single point (16 atoms, 45 k-points): 9 s on 4 vCPUs (AMD EPYC 9R45).", "Our DFT code, HSE06 single point (16 atoms, 45 k-points): 49 s on 16 vCPUs (Intel Xeon 6975P-C).", "Our DFT code, r²SCAN single point with band energies (16 atoms, 100 k-points, bands at 4 k-points): 26 s on 4 vCPUs (Intel Xeon 6975P-C).", "Our DFT code, r²SCAN DFPT Γ-point phonons, permittivity and Born charges with their ground state (16 atoms, 96 k-points, 336-point k-mesh for the density and further k-points of its own for the field's response): 19 min on 4 vCPUs (Intel Xeon Platinum 8488C).", "pydefect, finite-size charge corrections, 13 runs: 2 to 5 s each on 4 vCPUs, summing to 36 s.", "Its runs, timed or not, include those on the perfect crystal, and the semilocal search for the defect's structures."]}}